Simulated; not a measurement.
{"formula": "Mg2AgAuAs2", "space_group": "Pm", "property": "electric field gradients and quadrupole couplings", "method": {"name": "r²SCAN", "program": "dft", "known_error": "These runs use's own PAW data, which differ from the ground state's."}, "notes": ["The gradients are for atoms at rest. Vzz is the tensor's principal value of largest size. A coupling is the size of eQVzz/h, for the isotope's tabulated quadrupole moment Q (Stone, IAEA, INDC(NDS)-0833, 2021). A site's number counts its element's sites in the structure's order.", "Spin–orbit coupling is left out, which can move the gradients at and beside Au. In our tests it moved some heavy elements' by next to nothing, and Bi's in Bi₂Se₃ by over half."], "caution": "Some of these results are doubtful; see the notes after them.", "structure": {"cell": {"a": 7.615, "b": 4.412, "c": 14.589, "beta": 100.21}, "sites": [["Mg", "1a", 0, 0, 0], ["Mg", "1a", 0.2472, 0, 0.7512], ["Mg", "1a", 0.4955, 0, 0.4989], ["Mg", "1a", 0.7488, 0, 0.2509], ["Mg", "1b", 0.0053, 0.5, 0.5034], ["Mg", "1b", 0.2516, 0.5, 0.253], ["Mg", "1b", 0.5012, 0.5, 0.9991], ["Mg", "1b", 0.7549, 0.5, 0.7521], ["Ag", "1a", 0.063, 0, 0.1888], ["Ag", "1a", 0.5629, 0, 0.6884], ["Ag", "1a", 0.8134, 0, 0.4396], ["Ag", "1b", 0.5621, 0.5, 0.188], ["Au", "1a", 0.3134, 0, 0.9386], ["Au", "1b", 0.0646, 0.5, 0.6895], ["Au", "1b", 0.3129, 0.5, 0.439], ["Au", "1b", 0.8142, 0.5, 0.9387], ["As", "1a", 0.123, 0, 0.376], ["As", "1a", 0.3755, 0, 0.1275], ["As", "1a", 0.6256, 0, 0.8752], ["As", "1a", 0.8737, 0, 0.6261], ["As", "1b", 0.127, 0.5, 0.8769], ["As", "1b", 0.3795, 0.5, 0.6278], ["As", "1b", 0.6291, 0.5, 0.3764], ["As", "1b", 0.8765, 0.5, 0.1278]], "relaxed_in": "r²SCAN", "starting_structure": "a calculated one from the Open Quantum Materials Database"}, "values": {"sites": {"Mg1": {"Vzz_1e21_V_per_m2": 0.5, "asymmetry": 0.08, "isotope": "25Mg", "quadrupole_coupling_size_MHz": 2.42, "highest_NQR_line_MHz": 0.724}, "Mg2": {"Vzz_1e21_V_per_m2": 0.57, "asymmetry": 0.15, "isotope": "25Mg", "quadrupole_coupling_size_MHz": 2.75, "highest_NQR_line_MHz": 0.821}, "Mg3": {"Vzz_1e21_V_per_m2": 0.62, "asymmetry": 1.0, "isotope": "25Mg", "quadrupole_coupling_size_MHz": 2.96, "highest_NQR_line_MHz": 0.783}, "Mg4": {"Vzz_1e21_V_per_m2": 0.06, "asymmetry": 0.18, "isotope": "25Mg", "quadrupole_coupling_size_MHz": 0.292, "highest_NQR_line_MHz": 0.087}, "Mg5": {"Vzz_1e21_V_per_m2": -0.6, "asymmetry": 0.94, "isotope": "25Mg", "quadrupole_coupling_size_MHz": 2.88, "highest_NQR_line_MHz": 0.769}, "Mg6": {"Vzz_1e21_V_per_m2": -0.54, "asymmetry": 0.09, "isotope": "25Mg", "quadrupole_coupling_size_MHz": 2.58, "highest_NQR_line_MHz": 0.773}, "Mg7": {"Vzz_1e21_V_per_m2": 0.53, "asymmetry": 0.16, "isotope": "25Mg", "quadrupole_coupling_size_MHz": 2.53, "highest_NQR_line_MHz": 0.756}, "Mg8": {"Vzz_1e21_V_per_m2": 0.56, "asymmetry": 0.97, "isotope": "25Mg", "quadrupole_coupling_size_MHz": 2.69, "highest_NQR_line_MHz": 0.716}, "Ag1": {"Vzz_1e21_V_per_m2": 0.64, "asymmetry": 0.09}, "Ag2": {"Vzz_1e21_V_per_m2": -0.44, "asymmetry": 0.59}, "Ag3": {"Vzz_1e21_V_per_m2": 0.44, "asymmetry": 0.51}, "Ag4": {"Vzz_1e21_V_per_m2": 0.84, "asymmetry": 0.25}, "Au1": {"Vzz_1e21_V_per_m2": 0.56, "asymmetry": 0.18, "Vzz_axis": "at 46° to its shortest bond (to Mg)", "isotope": "197Au", "quadrupole_coupling_size_MHz": 7.42, "highest_NQR_line_MHz": 3.73}, "Au2": {"Vzz_1e21_V_per_m2": 0.99, "asymmetry": 0.44, "Vzz_axis": "along b", "isotope": "197Au", "quadrupole_coupling_size_MHz": 13.1, "highest_NQR_line_MHz": 6.74}, "Au3": {"Vzz_1e21_V_per_m2": 0.76, "asymmetry": 0.7, "Vzz_axis": "at 18° to its shortest bond (to Mg)", "isotope": "197Au", "quadrupole_coupling_size_MHz": 10.1, "highest_NQR_line_MHz": 5.45}, "Au4": {"Vzz_1e21_V_per_m2": 0.51, "asymmetry": 0.14, "Vzz_axis": "along b", "isotope": "197Au", "quadrupole_coupling_size_MHz": 6.77, "highest_NQR_line_MHz": 3.4}, "As1": {"Vzz_1e21_V_per_m2": 4.76, "asymmetry": 0.97, "isotope": "75As", "quadrupole_coupling_size_MHz": 35.8, "highest_NQR_line_MHz": 20.5}, "As2": {"Vzz_1e21_V_per_m2": 4.26, "asymmetry": 0.12, "isotope": "75As", "quadrupole_coupling_size_MHz": 32.0, "highest_NQR_line_MHz": 16.0}, "As3": {"Vzz_1e21_V_per_m2": -4.98, "asymmetry": 0.05, "isotope": "75As", "quadrupole_coupling_size_MHz": 37.5, "highest_NQR_line_MHz": 18.7}, "As4": {"Vzz_1e21_V_per_m2": -4.78, "asymmetry": 0.97, "isotope": "75As", "quadrupole_coupling_size_MHz": 36.0, "highest_NQR_line_MHz": 20.6}, "As5": {"Vzz_1e21_V_per_m2": -0.59, "asymmetry": 0.43, "isotope": "75As", "quadrupole_coupling_size_MHz": 4.43, "highest_NQR_line_MHz": 2.28}, "As6": {"Vzz_1e21_V_per_m2": 4.59, "asymmetry": 0.98, "isotope": "75As", "quadrupole_coupling_size_MHz": 34.5, "highest_NQR_line_MHz": 19.8}, "As7": {"Vzz_1e21_V_per_m2": 4.56, "asymmetry": 0.04, "isotope": "75As", "quadrupole_coupling_size_MHz": 34.3, "highest_NQR_line_MHz": 17.1}, "As8": {"Vzz_1e21_V_per_m2": 4.45, "asymmetry": 0.04, "isotope": "75As", "quadrupole_coupling_size_MHz": 33.5, "highest_NQR_line_MHz": 16.7}}}, "ground_state": {"method": "r²SCAN", "program": "dft", "energy_above_hull_meV_per_atom": 126, "magnetic_order": "none"}, "notes_on_the_results": {"notes": ["At Au1, a coarser mesh of k-points changes the gradient by 10%.", "At Au3, a coarser mesh of k-points changes the gradient by 7%.", "At Au4, a coarser mesh of k-points changes the gradient by 15%.", "By Löwdin's projections in the DFT code, Au1's d orbitals hold 9.72 electrons, and dxy + dx²−y² − (dxz + dyz)/2 − dz² is 0.00, with z along the axis of Vzz; Au2's d orbitals hold 9.73 electrons, and dxy + dx²−y² − (dxz + dyz)/2 − dz² is 0.00, with z along the axis of Vzz; Au3's d orbitals hold 9.73 electrons, and dxy + dx²−y² − (dxz + dyz)/2 − dz² is 0.00, with z along the axis of Vzz. These counts move charge from anions to cations, so they compare only between sites with like neighbours, and to about 0.03 electron. A positive imbalance makes Vzz more positive, but uneven p orbitals, which aren't counted, often outweigh it.", "The gradient at Au1, Au2, Au3 and Au4 is less sure than the known error says. Those of linear gold(I) were 11 to 38% too small, and those of square-planar gold(III) up to 1.9 mm/s off, most of all where the measured one is near zero.", "At Mg1, Mg2, Mg3, Mg4, Mg5, Mg6, Mg7, Mg8, Ag1, Ag2, Ag3, Ag4, As1, As2, As3, As4, As5, As6, As7 and As8, a coarser mesh of k-points may change the gradient by up to a quarter, or by 0.04 × 10²¹ V/m² where it is small.", "Where the asymmetry is near 1, Vzz's sign and axis say little.", "The remaining notes are on the crystal's structure and ground state.", "The ground state's bands, in r²SCAN, touch or overlap only slightly, and that functional can close a real gap."]}, "run_times": {"this_property": ["r²SCAN single point with electric field gradients (24 atoms, 420 k-points): 3.3 min on 16 vCPUs (Intel Xeon).", "r²SCAN single point with electric field gradients on a coarser k-mesh as a check (24 atoms, 210 k-points): 2.0 min on 16 vCPUs (Intel Xeon).", "r²SCAN single point (24 atoms, 210 k-points): 62 s on 16 vCPUs (AMD EPYC).", "Together these used 1.7 vCPU-hours."]}}